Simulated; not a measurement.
{"formula": "Mg3Cu4Al2", "space_group": "C2/m", "property": "relaxed structure and formation energy", "method": {"name": "r²SCAN", "program": "dft", "known_error": "On alloys and other crystals with few anions or none in our tests, it missed measured formation enthalpies by 0.05 eV per atom and volumes by 1.5% on average. Its competing phases and elements may have used any of our builds. Put on one zero, their energies agreed within 0.13 meV per atom in nine of ten, but about one magnetic run in fifty ended in another state."}, "notes": ["A learned potential took the relaxation's first steps, and DFT finished it. No distortion of lower symmetry was looked for, except any that an order of spins or orbitals brings, so the crystal may be unstable against one.", "The hull is built from a list of measured and predicted phases of these elements, in the same method. Most of those were relaxed by a learned potential and then loosely by DFT, which in a few left the potential's cell as it was.", "In our tests the cohesive energies of 22 transition metals missed by 0.4 eV per atom on average, and a compound carries its elements' errors in proportion.", "The states at the Fermi level are averaged over about 0.1 eV.", "A label such as Mg1 counts that element's sites, in the structure's order.", "The formation energy is relative to hcp Mg, fcc Cu and fcc Al.", "The relaxed crystal is itself among the listed phases, one from the Materials Project."], "caution": "Some of these results are doubtful; see the notes after them.", "values": {"formation_energy_eV_per_atom": -0.23, "energy_above_hull_meV_per_atom": 0, "cohesive_energy_eV_per_atom": 3.33, "band_gap_eV": 0.0, "states_at_fermi_level_per_eV_per_atom": 0.25, "unenhanced_sommerfeld_coefficient_mJ_per_K2_per_mol_of_atoms": 0.59, "density_g_per_cm3": 4.71, "volume_Å3_per_atom": 14.94, "magnetic_order": "none", "dimensions_of_bonding": 3, "is_polar": false, "nearest_neighbours_Å": {"Cu–Al": 2.45, "Mg–Cu": 2.88}, "neighbours": {"Mg1": "8 Cu (4 at 2.90, 2 at 2.92 and 2 at 3.04 Å), 4 Al (2 at 2.94, 1 at 3.00 and 1 at 3.01 Å) and 4 Mg (1 at 2.96, 1 at 3.09 and 2 at 3.11 Å)", "Mg2": "9 Cu at 2.88 to 2.95 Å, 3 Al (1 at 2.95 and 2 at 2.96 Å) and 4 Mg (1 at 2.96 and 3 at 3.07 Å)", "Mg3": "7 Cu at 2.90 to 3.03 Å, 5 Al (1 at 2.91 and 4 at 2.98 Å) and 4 Mg (1 at 3.09, 2 at 3.11 and 1 at 3.17 Å)", "Cu1": "4 Al (2 at 2.52 and 2 at 2.53 Å), 2 Cu at 2.53 Å and 6 Mg (2 at 2.93, 2 at 3.03 and 2 at 3.04 Å) [icosahedron]", "Cu2 and Cu3": "2 Al at 2.45 to 2.48 Å, 4 Cu at 2.51 to 2.53 Å and 6 Mg at 2.88 to 2.95 Å [icosahedron]", "Al1": "4 Cu at 2.52 Å, 2 Al at 2.62 Å and 6 Mg (4 at 2.98 and 2 at 3.00 Å) [icosahedron]", "Al2": "6 Cu (2 at 2.47 and 4 at 2.48 Å) and 6 Mg (2 at 2.95 and 4 at 2.96 Å) [icosahedron]", "Al3": "5 Cu (1 at 2.45, 2 at 2.48 and 2 at 2.53 Å), 1 Al at 2.62 Å and 6 Mg at 2.91 to 3.01 Å [icosahedron]"}, "lowest_mixture_of_other_formulas": [{"formula": "Mg2Cu3Al", "space_group": "P6_3/mmc", "share_of_atoms": 0.471, "formation_energy_eV_per_atom": -0.232, "structure_is_from": "Alexandria"}, {"formula": "Mg3Cu2Al", "space_group": "Fd-3m", "share_of_atoms": 0.275, "formation_energy_eV_per_atom": -0.192, "structure_is_by_analogy": true}, {"formula": "Mg2Cu6Al5", "space_group": "Pm-3", "share_of_atoms": 0.255, "formation_energy_eV_per_atom": -0.255, "structure_is_from": "the Materials Project"}], "energy_above_that_mixture_meV_per_atom": -3}, "structure": {"cell": {"a": 8.721, "b": 5.057, "c": 12.195, "beta": 90.6}, "sites": [["Mg", "4i", 0.1633, 0, 0.2175], ["Mg", "4i", 0.1661, 0, 0.46], ["Mg", "4i", 0.4939, 0, 0.1298], ["Cu", "4e", 0.25, 0.25, 0], ["Cu", "4i", 0.3362, 0, 0.6635], ["Cu", "8j", 0.0853, 0.2497, 0.6648], ["Al", "2a", 0, 0, 0], ["Al", "2d", 0, 0.5, 0.5], ["Al", "4i", 0.1772, 0, 0.8276]], "relaxed_in": "r²SCAN", "before_relaxation": {"source": "a calculated one from the Materials Project", "space_group": "C2/m", "cell": {"a": 8.723, "b": 5.067, "c": 12.149, "beta": 90.69}, "sites": [["Mg", "4i", 0.1634, 0, 0.2175], ["Mg", "4i", 0.1663, 0, 0.4607], ["Mg", "4i", 0.4935, 0, 0.1294], ["Cu", "4e", 0.25, 0.25, 0], ["Cu", "4i", 0.3343, 0, 0.6626], ["Cu", "8j", 0.0836, 0.25, 0.666], ["Al", "2a", 0, 0, 0], ["Al", "2d", 0, 0.5, 0.5], ["Al", "4i", 0.1773, 0, 0.8279]]}}, "notes_on_the_results": {"notes": ["Learned potentials relaxed some other structures of this formula and put them higher, and DFT didn't calculate them, so one may still be lower. The nearest is in space group P-1, and is estimated to lie about 5 meV per atom higher.", "No lower state came from starting with parallel spins.", "Its electrons could fill whole bands, but these overlap the next by at least 1.73 eV."]}, "run_times": {"relaxation_and_ground_state": ["The learned potential PET-MAD, first guess at the structure, which DFT may not use (18 atoms): 13 s on 4 vCPUs (AMD EPYC).", "r²SCAN single point (18 atoms, 42 k-points, spin-polarised): 32 s on 4 vCPUs (Intel Xeon).", "r²SCAN single point, 4 runs (18 atoms): from 4 s (120 k-points, light settings) to 13 s (120 k-points, spin-polarised, light settings) on 16 vCPUs (AMD EPYC), summing to 34 s.", "r²SCAN relaxation, 2 runs (18 atoms, 4 steps): 8 s (144 k-points) and 13 s (336 k-points) on 16 vCPUs (AMD EPYC).", "r²SCAN single point with band energies (18 atoms, 192 k-points, bands at 233 k-points): 37 s on 16 vCPUs (Intel Xeon).", "Together these used 28 vCPU-minutes."]}}